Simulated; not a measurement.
{"title": "Selective deposition: binding and first reactions of RuO₄ [ruthenium tetroxide] on β-Si₃N₄(0001) with 6.0 Cl and 6.0 NH per nm²", "notation": "A star marks what is bound to the surface.", "series": [{"series": "Selective deposition: RuO₄ [ruthenium tetroxide] on each surface", "what_changes": "the surface"}, {"series": "Selective deposition: each precursor on β-Si₃N₄(0001) with 6.0 Cl and 6.0 NH per nm²", "what_changes": "the precursor"}], "method": {"slab": "The slab was cut from the bulk crystal, with five atomic planes. Its lowest layers are held at the bulk's places, and their cut bonds are capped with H. Its top was annealed with the learned potential PET-MAD-S 1.6, and r²SCAN+rVV10 then chose among several forms. For this record DFT relaxed all but the 60 held atoms of the slab's 141 (Si₄₅N₆₀H₂₇Cl₉), in a periodic cell of 13.16 by 13.16 Å at 120° (1.50 nm²) that is 25 Å high.", "dft": "Plane-wave PAW DFT, with a cutoff of 540 eV (around which the plane waves fade out), the Γ point alone, Gaussian smearing of 0.01 eV and a dipole correction. Each gas is one molecule in a box, at the same cutoff. Structures were converged on r²SCAN+rVV10's own forces, to 0.03 eV/Å unless a doubt says otherwise, by our optimiser, in which a learned potential only chooses the next point. Each energy is then a single point with a search for lower electronic states, magnetic ones included. The values in HSE06-D3(BJ), optB88-vdW and rev-vdW-DF2 are such single points on r²SCAN+rVV10's structures, and not those methods' own minima or saddles. ωB97M-V was run only where r²SCAN+rVV10 gives the slab a gap of over 1.2 eV in all the states concerned.", "search_for_poses": "Poses of the whole molecule were proposed by the learned potential PET-MAD-S 1.6.0 and another learned potential, from 208 starts and by brief heating. DFT relaxed 6 of the lowest. The bound state is the lowest that stayed whole, of those and of the reactions' own starts, and a lower one may exist.", "search_for_reactions": "The sorts of reaction were chosen by rule, from the molecule's groups and the face's sites. Each was searched with the potential PET-MAD (PET-MAD-S 1.6, learned from r²SCAN without spin), with D3(BJ) added, from many docked starts at a few sites of each kind and from the lowest poses, by climbing from half-made bonds and by driving them. A second search with a learned potential proposed further paths. DFT followed the likeliest paths of the likeliest sorts, going by their tops and by how firmly their products are held. A product is its own path's, and a lower one may lie at another site. A saddle has a negative curvature in DFT, and was followed down on both sides. No barrier was searched for between the gas, the bound state and a path's own start. A lower path, or another reaction altogether, may exist.", "warnings": "The optimiser's points go through the program's interface for dynamics, which can warn of a trajectory's energy whenever the search jumps to an unrelated structure. A real change of electronic state at a given structure shows against its single point, and is then listed as a doubt.", "states": "All of these are r²SCAN+rVV10's, unless a key names another method. An atom's number is its place in the cell, and a bonded neighbour is any atom within about 1.3 times the sum of the covalent radii, which at a saddle can be a mere contact. Energies count from the surface before the step, with any arriving gas far away. An imaginary wavenumber is from DFT's curvature along a direction that the optimiser's model gave, so its size is a lower limit. Atoms' moments are Hirshfeld's. A slab's gap and edges are those of the whole thin slab at its k-points, surface states and underside included, so they aren't the material's own. Where a molecule has no bound empty level, its LUMO is a state of its box. The dipole is the whole cell's, and is positive where its positive end is on top. Lists of vibrations hold the other atoms still, and so can give a smaller imaginary one. Positions are those of the molecule and the atoms that hold it, with the vacuum along +z."}, "known_errors": ["This method's transition states missed our check against measurements: r²SCAN+rVV10 put 18 of 19, mostly of small molecules on silicon and metals, lower against the gas than experiments do, and was off by 0.38 eV on average (76% of their mean size, or 3.7 decades in a rate at 250 °C), and rev-vdW-DF2 by 0.30 eV (59%). A second check judged r²SCAN+rVV10's mean errors by pass marks that we fixed beforehand. Its measurements are mostly of small molecules, and its desorptions mostly of weakly bound ones, near 200 K. The 55 free-energy barriers to desorption from metals were 22% off, mostly too high, which passes, but is no better than guessing one value for all (rev-vdW-DF2 was 30% off, mostly too low, and misses). Without Au and Ag r²SCAN+rVV10's error is 32%, which would miss. The 31 on bare oxides and graphite were 18% off, which passes (rev-vdW-DF2 was 29% off, and misses). The 20 prefactors of desorption were 1.5 decades off, mostly too high, which only just passes, but is no better than guessing one value for all. The 16 free-energy barriers to a first reaction on metals were 26% off, mostly too low, which misses (rev-vdW-DF2 was 26% off, mostly too low, and misses). The 14 free-energy barriers to a layer's decomposition on metals were 51% off, mostly too high, which misses, and is no better than guessing one value for all (rev-vdW-DF2 was 50% off, and misses). The worst was four times too high, in a perfect layer that left its fragments no free site, and 3 more layers gave no value. The 10 chances that a precursor reacts at a collision were 4.2 decades off, too high in 8, which misses, and is no better than guessing one value for all (rev-vdW-DF2 was 4.0 decades off, too high in 8, and misses). About half of those references are our estimates from the dose that saturates a face, whereas the calculation is for its best site. The 12 chances that H₂ or CH₄ reacts at a collision with a metal were 1.6 decades off, too high in 12, which passes (rev-vdW-DF2 was 1.0 decades off, too high in 10, and passes). The 43 full layers' densities were 27% off, which misses. On metals the outcome was right for 42 of 43 molecules that react on heating, and 18 of 27 that leave whole, which misses. Another 5 of its slowest cases hadn't ended. No rate was checked for a precursor of Mo, Ru or Hf, on a native oxide, or for any precursor on a layer.", "In r²SCAN+rVV10, 39 bound states moved by 0.02 eV on average (1% of the binding), and by 0.2 eV at most. The tops of 34 fastest reactions moved by 0.11 eV (11% of the barrier): four were lower by 0.1 to 0.5 eV, and three were higher, the worst by 0.8 and 1.2 eV. Once a slower reaction's top fell by 0.5 eV, which made it the fastest. Both searches share their potentials and their rules for sites, so they can miss the same path.", "Outside the rates, energies are electronic ones, extrapolated to no smearing, with no zero-point, thermal or entropy terms and no spin–orbit coupling. They hold for this slab and coverage, and the slab's size wasn't varied for this case.", "The face is one ideal slab, without steps, defects or impurities other than any that its description names, and it carries one such molecule in each cell.", "These are calculated steps on ideal slabs, and no forecast of whether or where a film grows, even where the methods agree. A rule that we built on such steps called 22 of 50 published cases of selective deposition rightly (44%), where always saying “no selectivity” gets 25."], "binding": {"value": {"quantity": "adsorption energy, which is negative where it binds. With its sign turned it's the barrier to desorption, if none lies in the way of adsorption", "eV": {"r²SCAN+rVV10": -0.28, "HSE06-D3(BJ)": -0.33, "optB88-vdW": -0.32, "rev-vdW-DF2": -0.22}, "agreement": "The slab's 4 methods with dispersion agree on the sign, and span 0.11 eV, or 39% of r²SCAN+rVV10's value."}, "relaxed_poses_above_the_lowest_in_r²SCAN+rVV10_eV": "0.00, 0.00, 0.00, 0.39 (it reacted), 0.47 (it reacted), 0.47 (it reacted). These are the relaxations' own energies, before any search for a lower magnetic state.", "held_by": "no bond or hydrogen bond, going by distances", "shortest_distances_Å": {"its O to the face's Cl": 3.18}, "states": {"the surface alone": {"bonded_neighbours_Å": {"Cl137": "Si89 2.07", "Cl141": "Si93 2.07"}, "bader_charges_e": {"Cl137": -0.79, "Cl141": -0.79}, "gap_eV": {"r²SCAN+rVV10": 4.64, "HSE06-D3(BJ)": 5.04}, "band_edges_from_the_vacuum_eV": {"r²SCAN+rVV10": {"highest_filled": -6.46, "lowest_empty": -1.82}, "HSE06-D3(BJ)": {"highest_filled": -7.08, "lowest_empty": -2.04}}, "dipole_e_Å": -1.1}, "the free molecule": {"bonded_neighbours_Å": {"Ru142": "O146 1.68, O143 1.68, O145 1.68, O144 1.68", "O144": "Ru142 1.68", "O146": "Ru142 1.68"}, "bader_charges_e": {"Ru142": 2.42, "O144": -0.61, "O146": -0.61}, "homo_lumo_gap_eV": {"r²SCAN+rVV10": 3.5, "HSE06-D3(BJ)": 4.49}}, "the bound molecule": {"bonded_neighbours_Å": {"Cl137": "Si89 2.07", "Cl141": "Si93 2.07", "Ru142": "O143 1.68, O146 1.68, O145 1.68, O144 1.68", "O144": "Ru142 1.68", "O146": "Ru142 1.68"}, "bader_charges_e": {"Cl137": -0.78, "Cl141": -0.78, "Ru142": 2.42, "O144": -0.61, "O146": -0.61, "sum over the atoms from the gas": -0.03}, "gap_eV": {"r²SCAN+rVV10": 0.8, "HSE06-D3(BJ)": 1.6}, "dipole_e_Å": -1.14}}, "vibrations": {"method": "r²SCAN+rVV10, harmonic, with imaginary wavenumbers written as negative", "moving_atoms": "O4Ru", "zero_point_energy_less_the_reactants_eV": 0.01, "wavenumbers_per_cm": [986, 981, 981, 962, 362, 362, 354, 336, 336, 59, 55, 54, 36, 19, 18]}, "positions_Å": "Si89 -2.70 0.22 12.99; Si93 1.16 -2.45 12.99; Cl137 -2.20 1.12 14.79; Cl141 0.13 -2.47 14.79; Ru142 0.00 0.00 17.80; O143 0.00 0.01 19.49; O144 -0.21 1.57 17.23; O145 1.47 -0.60 17.25; O146 -1.25 -0.97 17.24"}, "reactions": [{"sort": "insertion of its Ru=O into the face's bond to Cl", "equation": "Cl* + RuO₄ → RuO₄Cl*, bound by one of its O in the place of that Cl", "reacting_bonds": {"where_the_path's_search_began": "at a Cl atom bonded to one Si", "bonds_to_form": ["Ru142–Cl135", "O143–Si87"], "bonds_to_break": ["Cl135–Si87"]}, "outcome": "One saddle was found on the path. Another proposed path has a saddle 0.21 eV lower in r²SCAN+rVV10, but was passed over, as its product was poorer or its other stages higher or not found.", "values": [{"quantity": "barrier, from the bound molecule to the highest saddle", "eV": {"r²SCAN+rVV10": 1.77, "HSE06-D3(BJ)": 1.97, "optB88-vdW": 1.71, "rev-vdW-DF2": 1.72}, "agreement": "The slab's 4 methods with dispersion span 0.26 eV, or 15% of r²SCAN+rVV10's value."}, {"quantity": "energy of the highest saddle, from the reactants apart", "eV": {"r²SCAN+rVV10": 1.49, "HSE06-D3(BJ)": 1.64, "optB88-vdW": 1.39, "rev-vdW-DF2": 1.5}, "agreement": "The slab's 4 methods with dispersion agree on the sign, and span 0.25 eV, or 17% of r²SCAN+rVV10's value."}, {"quantity": "reaction energy with all the products on the surface, from the reactants apart", "eV": {"r²SCAN+rVV10": 0.1, "HSE06-D3(BJ)": 0.24, "optB88-vdW": 0.05, "rev-vdW-DF2": 0.23}, "agreement": "The slab's 4 methods with dispersion agree on the sign, and span 0.19 eV, or 190% of r²SCAN+rVV10's value."}], "notes": ["In the potential, 4 of the 35 paths that were found reached the product with no saddle.", "In HSE06-D3(BJ) the atoms' moments differ much from r²SCAN+rVV10's in the path's end."], "states": [{"state": "the path's start", "is": "a minimum", "energy_eV": -0.26, "lengths_Å": {"Ru142–Cl135": 3.77, "O143–Si87": 4.7, "Cl135–Si87": 2.07}, "bonded_neighbours_Å": {"Si87": "N98 1.69, N96 1.71, N81 1.73, Cl135 2.07", "Cl135": "Si87 2.07", "Ru142": "O144 1.68, O145 1.68, O146 1.68, O143 1.69", "O143": "Ru142 1.69"}, "bader_charges_e": {"Si87": 3.18, "Cl135": -0.79, "Ru142": 2.42, "O143": -0.63, "sum over the atoms from the gas": -0.02}, "gap_eV": {"r²SCAN+rVV10": 0.77, "HSE06-D3(BJ)": 1.57}, "dipole_e_Å": -1.13}, {"state": "the saddle", "is": "a saddle", "energy_eV": 1.49, "lengths_Å": {"Ru142–Cl135": 2.7, "O143–Si87": 1.88, "Cl135–Si87": 2.59}, "angles_deg": {"Si87–Cl135–Ru142": 81, "Cl135–Si87–O143": 69}, "imaginary_wavenumber_per_cm": 109, "bonded_neighbours_Å": {"Si87": "N98 1.71, N96 1.71, N81 1.78, O143 1.88, Cl135 2.59", "Cl135": "Si87 2.59, Ru142 2.70", "Ru142": "O144 1.68, O146 1.68, O145 1.69, O143 1.77, Cl135 2.70", "O143": "Ru142 1.77, Si87 1.88"}, "bader_charges_e": {"Si87": 3.13, "Cl135": -0.62, "Ru142": 2.4, "O143": -1.0, "sum over the atoms from the gas": -0.29}, "gap_eV": {"r²SCAN+rVV10": 0.13, "HSE06-D3(BJ)": 0.61}, "dipole_e_Å": -1.07}, {"state": "the path's end", "is": "a minimum", "energy_eV": 0.1, "lengths_Å": {"Ru142–Cl135": 2.43, "O143–Si87": 1.65, "Cl135–Si87": 4.25}, "bonded_neighbours_Å": {"Si87": "O143 1.65, N98 1.69, N96 1.71, N81 1.73", "Cl135": "Ru142 2.43", "Ru142": "O144 1.67, O146 1.68, O145 1.70, O143 1.91, Cl135 2.43", "O143": "Si87 1.65, Ru142 1.91"}, "bader_charges_e": {"Si87": 3.25, "Cl135": -0.46, "Ru142": 2.35, "O143": -1.29, "sum over the atoms from the gas": -0.59}, "gap_eV": {"r²SCAN+rVV10": 0.15, "HSE06-D3(BJ)": 0.57}, "dipole_e_Å": -1.24}], "vibrations_at_its_top": {"method": "r²SCAN+rVV10, harmonic, with imaginary wavenumbers written as negative", "moving_atoms": "HClO4RuSi", "zero_point_energy_less_the_reactants_eV": 0.0, "wavenumbers_per_cm": [3416, 1193, 973, 964, 949, 797, 593, 542, 522, 446, 395, 352, 349, 335, 266, 217, 200, 181, 142, 117, 62, 53, 18, -92]}, "positions_Å": {"the saddle": "N81 8.55 5.19 11.63; Si87 8.09 6.00 13.14; N96 8.80 7.56 13.14; N98 6.42 6.23 12.86; Cl135 9.80 4.81 14.68; Ru142 7.93 5.41 16.54; O143 7.46 5.91 14.91; O144 9.24 6.24 17.19; O145 6.58 5.91 17.40; O146 8.05 3.75 16.79", "the path's end": "N81 8.55 5.19 11.54; Si87 8.10 6.01 12.99; N96 8.76 7.59 13.10; N98 6.42 6.21 12.92; Cl135 10.42 4.06 15.97; Ru142 8.34 5.31 16.17; O143 8.64 5.16 14.29; O144 9.17 6.35 17.18; O145 6.95 6.18 15.74; O146 7.73 4.00 17.03"}}, {"sort": "addition of the face's N–H to its oxo ligand", "equation": "N–H* + RuO₄ → N–RuO₃(OH)*", "reacting_bonds": {"where_the_path's_search_began": "at an NH bonded to two Si, with that group's own hydrogen", "bonds_to_form": ["H124–O146", "Ru142–N100"], "bonds_to_break": ["N100–H124"]}, "outcome": "One saddle was found on the path.", "values": [{"quantity": "barrier, from the bound molecule to the highest saddle", "eV": {"r²SCAN+rVV10": 3.02, "HSE06-D3(BJ)": 3.29, "optB88-vdW": 2.98, "rev-vdW-DF2": 2.99}, "agreement": "The slab's 4 methods with dispersion span 0.31 eV, or 10% of r²SCAN+rVV10's value."}, {"quantity": "energy of the highest saddle, from the reactants apart", "eV": {"r²SCAN+rVV10": 2.74, "HSE06-D3(BJ)": 2.96, "optB88-vdW": 2.66, "rev-vdW-DF2": 2.77}, "agreement": "The slab's 4 methods with dispersion agree on the sign, and span 0.30 eV, or 11% of r²SCAN+rVV10's value."}, {"quantity": "reaction energy with all the products on the surface, from the reactants apart", "eV": {"r²SCAN+rVV10": 2.63, "HSE06-D3(BJ)": 2.94, "optB88-vdW": 2.6, "rev-vdW-DF2": 2.71}, "agreement": "The slab's 4 methods with dispersion agree on the sign, and span 0.34 eV, or 13% of r²SCAN+rVV10's value."}], "states": [{"state": "the saddle", "is": "a saddle", "energy_eV": 2.74, "lengths_Å": {"H124–O146": 0.99, "Ru142–N100": 2.75, "N100–H124": 1.86}, "angles_deg": {"N100–H124–O146": 137, "H124–N100–Ru142": 55}, "imaginary_wavenumber_per_cm": 135, "bonded_neighbours_Å": {"N100": "Si88 1.68, Si64 1.71", "H124": "O146 0.99", "Ru142": "O143 1.68, O145 1.68, O144 1.68, O146 1.88, Cl140 2.64", "O146": "H124 0.99, Ru142 1.88"}, "bader_charges_e": {"N100": -2.21, "H124": 0.62, "Ru142": 2.34, "O146": -0.98, "sum over the atoms from the gas": -0.29}, "gap_eV": {"r²SCAN+rVV10": 0.04, "HSE06-D3(BJ)": 0.56}, "dipole_e_Å": -1.11, "other_bonds_since_the_reactants": "Cl140–Ru142 formed"}, {"state": "the path's end", "is": "a minimum", "energy_eV": 2.63, "lengths_Å": {"H124–O146": 0.98, "Ru142–N100": 2.37, "N100–H124": 2.26}, "bonded_neighbours_Å": {"N100": "Si88 1.69, Si64 1.73, Ru142 2.37", "H124": "O146 0.98", "Ru142": "O144 1.68, O143 1.69, O145 1.69, O146 1.92, N100 2.37, Cl140 2.62", "O146": "H124 0.98, Ru142 1.92"}, "bader_charges_e": {"N100": -2.13, "H124": 0.59, "Ru142": 2.35, "O146": -1.0, "sum over the atoms from the gas": -0.31}, "gap_eV": {"r²SCAN+rVV10": 0.34, "HSE06-D3(BJ)": 1.1}, "dipole_e_Å": -1.19, "other_bonds_since_the_reactants": "Cl140–Ru142 formed"}]}], "rates": {"about": "Rates are by transition-state theory, from each named method's energies on r²SCAN+rVV10's structures, with a value for each temperature. The spread is the range of the methods' logarithms. rev-vdW-DF2 and optB88-vdW are close kin, so their agreement shows little. Gases are ideal, with their translation, rigid rotation, symmetry number and spin. Calculated vibrations are r²SCAN+rVV10's harmonic ones, of the whole molecule and of the surface's light atoms that it engages. A small imaginary one counts as real, and any under 50 cm⁻¹ is raised to that. Estimated vibrations come from a rule of ours, which turns a gas's rigid motions into soft vibrations and is fitted to calculated ones, so their prefactors are only typical ones. On 919 calculated states, most of them outside that fit, it misses the free energy's thermal part by 12% on average (about 13-fold in a rate at 280 °C), and by far more with bulky ligands, so it's shifted to match a like calculated state where there is one. Every site is taken to cover 0.2 nm², to match the calculated one, to ignore its neighbours and to trap each molecule that strikes it while it's empty. Desorption follows from that by detailed balance. “At once” marks a constant over kT/h, about 10¹³ s⁻¹, where this theory fails and no spread is given. A reaction's rate is how fast an unreacted site is converted for good, if that were its only reaction. A product can fall back until its by-product leaves, or until a further step uses it up, which is assumed to take a second. Only the time that a site spends unreacted is counted, so a rate can exceed that step's. The rate includes the wait for a molecule, so it can't exceed the collisions, and methods that all reach that limit may still differ on the barrier. Tunnelling, other conformers and a weakly bound molecule's free gliding are left out, so the spread isn't the whole error. These are single steps on an ideal face, and not rates of growth.", "celsius": [150, 250, 350, 450], "gas_pressure_Pa": 10, "log10_collisions_with_a_site_per_second": [4.3, 4.3, 4.2, 4.2], "the_whole_molecule": {"vibrations": "calculated", "entropy_of_adsorption_J_per_mol_K_at_250_C_and_1_bar": -132, "desorption": {"log10_rate_constant_per_second": {"r²SCAN+rVV10": [12.9, "at once", "at once", "at once"], "rev-vdW-DF2": ["at once", "at once", "at once", "at once"], "optB88-vdW": [12.5, 13.0, "at once", "at once"], "HSE06-D3(BJ)": [12.3, 12.9, "at once", "at once"]}}, "log10_share_of_sites_taken_if_it_did_not_react": {"r²SCAN+rVV10": [-8.6, -9.0, -9.3, -9.5], "rev-vdW-DF2": [-9.3, -9.7, -9.9, -10.0], "optB88-vdW": [-8.2, -8.7, -9.1, -9.3], "HSE06-D3(BJ)": [-8.0, -8.6, -9.0, -9.2], "spread": [1.3, 1.1, 0.9, 0.8]}}, "reactions": [{"equation": "Cl* + RuO₄ → RuO₄Cl*, bound by one of its O in the place of that Cl", "note": "By r²SCAN+rVV10 at 350 °C its product mostly falls back, so its rate rests on the assumed further step, and would be higher if that is quicker.", "vibrations": "calculated", "over_its_transition_state_from_the_bound_molecule": {"log10_prefactor_per_second_at_250_C": 11.4, "arrhenius_activation_energy_eV_at_250_C": {"r²SCAN+rVV10": 1.76, "rev-vdW-DF2": 1.7, "optB88-vdW": 1.7, "HSE06-D3(BJ)": 1.96}, "log10_rate_constant_per_second": {"r²SCAN+rVV10": [-9.5, -5.5, -2.8, -0.8], "rev-vdW-DF2": [-8.9, -5.0, -2.3, -0.4], "optB88-vdW": [-8.8, -4.9, -2.3, -0.4], "HSE06-D3(BJ)": [-11.9, -7.4, -4.4, -2.2], "spread": [3.1, 2.5, 2.1, 1.8]}}, "log10_reverse_rate_constant_per_second": {"r²SCAN+rVV10": [-4.0, -0.9, 1.2, 2.8], "rev-vdW-DF2": [-2.6, 0.3, 2.2, 3.6], "optB88-vdW": [-3.4, -0.4, 1.6, 3.1], "HSE06-D3(BJ)": [-4.2, -1.0, 1.1, 2.7], "spread": [1.6, 1.3, 1.1, 0.9]}, "log10_rate_of_first_reaching_its_product_per_site_per_second": {"r²SCAN+rVV10": [-18.1, -14.6, -12.1, -10.4], "rev-vdW-DF2": [-18.2, -14.6, -12.2, -10.4], "optB88-vdW": [-16.9, -13.6, -11.3, -9.7], "HSE06-D3(BJ)": [-19.9, -16.0, -13.4, -11.4], "spread": [3.0, 2.4, 2.1, 1.7]}, "log10_rate_per_site_per_second_if_it_were_the_only_reaction": {"r²SCAN+rVV10": [-18.1, -14.6, -13.4, -13.2], "rev-vdW-DF2": [-18.2, -15.1, -14.4, -14.0], "optB88-vdW": [-16.9, -13.8, -13.0, -12.8], "HSE06-D3(BJ)": [-19.9, -16.1, -14.5, -14.1], "spread": [3.0, 2.3, 1.5, 1.3]}}, {"equation": "N–H* + RuO₄ → N–RuO₃(OH)*", "note": "By r²SCAN+rVV10 at 150 °C its product mostly falls back, so its rate rests on the assumed further step, and would be higher if that is quicker.", "vibrations": "calculated and estimated", "over_its_transition_state_from_the_bound_molecule": {"log10_prefactor_per_second_at_250_C": 11.4, "log10_rate_constant_per_second": {"r²SCAN+rVV10": [-24.4, -17.6, -12.9, -9.5], "rev-vdW-DF2": [-24.1, -17.3, -12.7, -9.3], "optB88-vdW": [-23.9, -17.1, -12.6, -9.2], "HSE06-D3(BJ)": [-27.6, -20.1, -15.1, -11.4], "spread": [3.7, 3.0, 2.5, 2.2]}}, "log10_rate_per_site_per_second_if_it_were_the_only_reaction": {"r²SCAN+rVV10": [-44.2, -38.1, -33.9, -30.8], "rev-vdW-DF2": [-45.1, -38.8, -34.4, -31.3], "optB88-vdW": [-43.9, -37.8, -33.6, -30.6], "HSE06-D3(BJ)": [-47.8, -41.0, -36.3, -32.9], "spread": [3.9, 3.2, 2.7, 2.3]}}]}, "notes_on_the_results": {"doubts": ["The crystal's own narrow channels run straight through the slab, to its held back. Its lowest empty level lies at its back."]}, "run_times": ["placing of the adsorbate's starts, by geometry alone: 3 s on 4 vCPUs (AMD EPYC).", "relaxations with a learned potential, and not DFT, 2 runs (146 atoms): 1 to 39 s each on one shared H100.", "anneals by molecular dynamics, and relaxations with a learned potential, and not DFT, 3 runs (146 atoms): 36 to 62 s each on one shared H100.", "search for poses with the learned potential PET-MAD-S 1.6.0 and D3 (146 atoms): 1,742 s on 16 vCPUs (Intel Xeon).", "r²SCAN+rVV10 relaxation, with the learned potential PET-MAD choosing the steps, 12 runs (141 to 146 atoms): 50 to 169 s each on 16 vCPUs (AMD EPYC, Intel Xeon).", "r²SCAN+rVV10 single point, with a search for lower electronic states, 15 runs (141 to 146 atoms): 76 to 473 s each on 16 vCPUs (AMD EPYC, Intel Xeon).", "r²SCAN+rVV10 relaxation of a molecule in the DFT code, with the learned potential PET-MAD choosing the steps (5 atoms): 27 s on 8 vCPUs (AMD EPYC).", "r²SCAN+rVV10 single point of a molecule in the DFT code, with a search for lower electronic states (5 atoms): 35 s on 8 vCPUs (AMD EPYC).", "search for the step's paths with the learned potential PET-MAD and D3(BJ), 2 runs (146 atoms): 3,239 to 12,167 s each on 16 vCPUs (AMD EPYC, Intel Xeon).", "first guesses at the step's saddles with the learned potential PET-MAD and D3(BJ), 2 runs (146 atoms): 398 to 500 s each on 16 vCPUs (Intel Xeon).", "searches for saddles and their ends with a learned potential, and not DFT, 6 runs (146 atoms): 6 to 185 s each on one shared H100.", "turning groups about their bonds, with no energies, 2 runs: 3 s each on 4 vCPUs (AMD EPYC).", "checks of the proposed structures with the learned potential PET-MAD and D3(BJ), 2 runs (146 atoms): 82 to 132 s each on 8 vCPUs (AMD EPYC, Intel Xeon).", "r²SCAN+rVV10 search for saddles and their ends in the DFT code, with the learned potential PET-MAD choosing the steps, 3 runs (146 atoms): 343 to 5,364 s each on 32 vCPUs (AMD EPYC, Intel Xeon).", "rev-vdW-DF2 single point of a molecule in the DFT code, with a search for lower electronic states (5 atoms): 14 s on 8 vCPUs (AMD EPYC).", "optB88-vdW single point of a molecule in the DFT code, with a search for lower electronic states (5 atoms): 13 s on 8 vCPUs (AMD EPYC).", "HSE06-D3(BJ) single point of a molecule in the DFT code, with a search for lower electronic states (5 atoms): 16 s on 8 vCPUs (AMD EPYC).", "rev-vdW-DF2 single point, with a search for lower electronic states, 3 runs (141 to 146 atoms): 49 to 108 s each on 16 vCPUs (AMD EPYC, Intel Xeon).", "optB88-vdW single point, with a search for lower electronic states, 3 runs (141 to 146 atoms): 61 to 102 s each on 16 vCPUs (Intel Xeon).", "HSE06-D3(BJ) single point, with a search for lower electronic states, 3 runs (141 to 146 atoms): 366 to 686 s each on 16 vCPUs (Intel Xeon).", "rev-vdW-DF2 single points on 3 structures in the DFT code, with a search for lower electronic states, 2 runs (146 atoms): 632 to 768 s each on 16 vCPUs (Intel Xeon).", "optB88-vdW single points on 3 structures in the DFT code, with a search for lower electronic states, 2 runs (146 atoms): 365 to 502 s each on 16 vCPUs (AMD EPYC, Intel Xeon).", "HSE06-D3(BJ) single points on 3 structures in the DFT code, with a search for lower electronic states, 2 runs (146 atoms): 1,139 to 5,672 s each on 16 vCPUs (AMD EPYC, Intel Xeon).", "r²SCAN+rVV10 force constants by finite differences in the DFT code, 5 runs (141 to 146 atoms): 220 to 1,497 s each on 16 vCPUs (AMD EPYC, Intel Xeon).", "r²SCAN+rVV10 force constants by finite differences in the DFT code (5 atoms): 96 s on 8 vCPUs (AMD EPYC)."]}